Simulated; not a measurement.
{"formula": "Sr3Si2As4", "space_group": "C2/c", "property": "point defect", "of": {"defect": "C on As's site", "site": ["As", "8f", 0.2467, 0.1968, 0.2816]}, "method": {"name": "r²SCAN+rVV10 supercell at one k-point, searched from several starting structures in PBEsol, corrected for its size, and set against HSE06's band edges", "program": "VASP 6.6.1, with our DFT code for the band edges and the permittivity, and pydefect 0.10.1 for the correction", "known_error": "Twenty-four acceptors' levels were 0.26 eV from measured ones on average, and mostly too deep, and localised holes were up to 0.8 eV too deep; formation energies were 0.5 eV off for Schottky and Frenkel pairs, nearly all in halides, and a like calculation of neutral oxygen vacancies was 0.8 eV off."}, "notes": ["Only the nearest neighbours are listed, so longer bonds may be left out.", "The remaining notes are on the crystal's structure and ground state.", "The gap in r²SCAN+rVV10 is typically 20 to 30% too narrow, by our tests."], "caution": "Some of these results are doubtful; see the notes after them.", "structure": {"cell": {"a": 9.197, "b": 16.824, "c": 7.373, "beta": 122.49}, "sites": [["Sr", "4e", 0, 0.0582, 0.25], ["Sr", "4e", 0, 0.5655, 0.25], ["Sr", "4e", 0, 0.8136, 0.25], ["Si", "8f", 0.1514, 0.3209, 0.3441], ["As", "8f", 0.245, 0.4334, 0.2523], ["As", "8f", 0.2467, 0.1968, 0.2816]], "relaxed_in": "r²SCAN+rVV10", "starting_structure": "a measured one from the Crystallography Open Database"}, "values": {"host_band_gap_eV": 1.49, "stable_charges": [0, -1], "further_charges_may_be_stable": true, "transition_levels": [{"charges": "0/-1", "above_valence_band_eV": 0.43, "below_conduction_band_eV": 1.06}], "formation_energy_with_fermi_level_at_valence_band_top_eV": {"0": 3.27, "-1": 3.7}, "formation_energy_with_fermi_level_in_mid_gap_eV": 2.95, "growth_for_these_energies": {"favours_the_defect": "most", "chemical_potentials_from_elements_at_0_K_eV": {"C": -0.65, "As": -0.74}, "in_equilibrium_with": ["elemental Si", "solid Sr₄SiAs₄ from the Materials Project", "solid SiC from the Materials Project"]}, "unpaired_electrons": {"0": 1, "-1": 0}}, "ground_state": {"method": "r²SCAN+rVV10", "program": "our DFT code", "energy_above_hull_meV_per_atom": 0, "magnetic_order": "none"}, "notes_on_the_results": {"notes": ["Charges from +1 to −1 were calculated, in a supercell of 54 atoms whose images lie 10.5 Å apart. There, at one mean-value k-point, away from Γ, VASP relaxed nine defect structures with PBEsol, and then, with r²SCAN+rVV10, the best at each charge that the defect held. A relaxation stops, often at its first step in the second functional, once it is predicted to gain under 4 meV more in the first or 8 meV in the second, and that gain is counted. One that runs out of steps may have up to 50 meV left. The size correction (after Kumagai and Oba) uses a static permittivity of 13.2 to 15.1 by axis. Of two sites it is on the one that is lowest at a charge of −1, by 0.59 eV in PBEsol. Its other charges were started only there, and on another site its levels may differ.", "Aligned by the mean electrostatic potential, HSE06's valence-band top lies 0.21 eV below r²SCAN+rVV10's, and its conduction-band bottom 0.12 eV above r²SCAN+rVV10's, whose gap is 1.16 eV with the supercell's settings. Unless it is said below, a deep level stays put while those edges move, so its depth changes by that edge's shift.", "At the level (0/−1) the hole is localised on and around one C (one with 2 Si and 4 Sr neighbours), though it is at the point of spreading. Its energy is taken from the orbital that it empties, in the distorted cell with that orbital filled, since r²SCAN would spread it out, and moves with the valence-band top from r²SCAN to HSE06. In our tests holes that spread this far over their neighbours came out 0.2 to 0.3 eV too deep in a cell of the usual size. It isn't known whether the defect can turn positive, since no starting structure put a second hole into the first one's distortion.", "At a charge of −1, it has 2 Si at 1.88 Å, where As had 2 Si at 2.41 Å, and lies 0.3 Å off the site. At a charge of 0 the defect has the localised hole. 25% of its orbital is on one C, with 17% in all on two Si and 13% in all on two As, up to 5.6 Å away. The C's 2 bonds to Si, of 1.88 Å, change by between −0.04 and +0.01 Å, and its 4 bonds to Sr, of 2.96 to 3.36 Å, change by between −0.02 and +0.18 Å.", "The following capture's numbers are only for information, and aren't settled, since the carrier is loosely trapped, and in GaN such a one's emission came out 0.8 eV too low. At a charge of 0 the defect can capture an electron from the conduction-band bottom, which frees 1.06 eV. The atoms then move, by 2.2 amu^½ Å in mass-weighted distance, and give 0.19 eV to phonons, so the emission peaks at 0.88 eV. Of that relaxation, 0.07 eV is the correction for the cell's size, mostly for the ions' polarisation beyond it. The motion and its forces are only those within the cell. By the forces that set off that motion, the phonons' mean energy is 45 meV, and so the Huang–Rhys factor is 4.2. That makes the band 0.22 eV wide at half its height in the cold, and 0.26 eV at 300 K. The two states' parabolas cross 1.0 eV up, which is the classical barrier to capture without light. Any error in HSE06's gap passes into these energies."]}, "run_times": {"this_property": ["Our DFT code, r²SCAN single point (18 atoms, 3×3×3 k-mesh): 10 s on 4 vCPUs (AMD EPYC).", "Our DFT code, r²SCAN single point (18 atoms, 90 k-points): 10 s on 16 vCPUs (AMD EPYC).", "Our DFT code, r²SCAN single point with band energies (18 atoms, 3×3×3 k-mesh, bands at 66 k-points): 15 s on 16 vCPUs (AMD EPYC).", "Our DFT code, r²SCAN single point with band energies, 2 runs (18 atoms): 11 s (3×3×3 k-mesh, bands at 5 k-points) and 20 s (40 k-points, bands at 4 k-points) on 4 vCPUs (AMD EPYC).", "Our DFT code, HSE06 single point with band energies (18 atoms, 36 k-points, bands at 5 k-points): 3.0 min on 32 vCPUs (AMD EPYC).", "Our DFT code, r²SCAN DFPT Γ-point phonons, permittivity and Born charges with their ground state (18 atoms, 48 k-points, further k-points of its own for the field's response): 3.0 min on 16 vCPUs (AMD EPYC).", "pydefect, finite-size charge corrections, 21 runs: 2 to 7 s each on 4 vCPUs (AMD EPYC), summing to 83 s.", "Its runs, timed or not, include those on the perfect crystal, and any on an element, but not those behind its hull of competing phases."]}}